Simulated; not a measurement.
{"formula": "CaRh2Al9", "space_group": "P6/mmm", "property": "Bader charges", "method": {"name": "r²SCAN, with Bader's analysis of the density", "program": "our DFT code", "known_error": "In our tests on over 100 crystals, our DFT code's and VASP's mean charges of an element differed by 0.01 e in the median, and by about 0.3 e at most, in perchlorates, where our DFT code's match a calculation with all the electrons."}, "notes": ["Sites are numbered by element in the order of the structure's list, and are given only where an element's atoms differ by 0.05 e or more.", "A Bader charge is not an oxidation state: in a salt it's usually smaller, and in an alloy it also counts how the atoms share the space.", "Our own script averages the atoms' charges, and gives any maximum of the density on a bond between two like atoms of a non-metal or metalloid to those atoms.", "Electrons between the atoms, as in an electride, count as an atom's unless the density has a maximum there."], "structure": {"cell": {"a": 8.069, "c": 3.915}, "sites": [["Ca", "1a", 0, 0, 0], ["Rh", "2c", "1/3", "2/3", 0], ["Al", "3f", 0.5, 0, 0], ["Al", "6m", 0.2089, 0.4178, 0.5]], "relaxed_in": "r²SCAN", "starting_structure": "a calculated one from the Alexandria database"}, "values": {"mean_charges_e": {"Ca": 1.42, "Rh": -5.22, "Al": 1.0}, "charges_of_unlike_sites_e": {"Al1": 1.67, "Al2": 0.67}, "mean_basin_volumes_Å3": {"Ca": 16.6, "Rh": 38.6, "Al": 14.1}}, "ground_state": {"method": "r²SCAN", "program": "our DFT code", "energy_above_hull_meV_per_atom": 58, "magnetic_order": "none"}, "run_times": {"this_property": ["Our DFT code, r²SCAN single point with Bader charges (12 atoms, 468 k-points): 24 s on 4 vCPUs (AMD EPYC)."]}}